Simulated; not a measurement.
{"formula": "Cs3LaTb2Te6", "space_group": "C2/m", "property": "effective masses", "method": {"name": "r²SCAN+rVV10 without spin–orbit coupling or phonons, as the bare bands' conductivity masses, averaged over each edge's carriers at 300 K", "program": "Our DFT code and BoltzTraP2 26.3.1", "known_error": "We have no test with 4f electrons in the core, and in our tests against HSE06 with spin–orbit coupling, r²SCAN's mean masses were 8% off for the electrons of 12 semiconductors and 13% off for the holes of nine, which were mostly too light."}, "notes": ["A carrier's mass is the harmonic mean over directions.", "The distance to the next band is the least at one k-point, among the states within 0.1 eV of the edge.", "Spin–orbit coupling on its heavy atoms can change the masses markedly.", "Real 4f levels, which are left out, can lie within the gap, and then take the place of a band edge.", "Coordinates of k are in the reciprocal axes of the conventional cell.", "The remaining notes are on the crystal's structure and ground state.", "Tb is calculated as trivalent, with its 4f electrons held in the core, so their moment and levels are left out. Its PAW file is pslibrary's, regenerated with an added f projector that was set by agreement with VASP.", "The gap in r²SCAN+rVV10 is typically 20 to 30% too narrow, by our tests.", "With spin–orbit coupling a gap in r²SCAN+rVV10 is usually too narrow, so it needn't be nearer the real one than the gap without.", "The ground state's values with spin–orbit coupling are our DFT code's without it, plus the changes that VASP finds in r²SCAN, since our DFT code can't add it with our PAW files that hold 4f electrons in the core."], "caution": "The crystal's structure or ground state is in some doubt; see the notes after the results.", "structure": {"cell": {"a": 7.935, "b": 13.743, "c": 9.247, "beta": 106.63}, "sites": [["Cs", "2a", 0, 0, 0], ["Cs", "4g", 0, 0.337, 0], ["La", "2d", 0, 0.5, 0.5], ["Tb", "4h", 0, 0.1671, 0.5], ["Te", "4i", 0.2201, 0, 0.6929], ["Te", "8j", 0.2371, 0.3279, 0.6947]], "relaxed_in": "r²SCAN+rVV10", "starting_structure": "a calculated one from the Alexandria database"}, "values": {"electron_mass_mₑ": 0.49, "electron_masses_by_direction_mₑ": {"at 2° from the normal to the ab plane": 0.62, "across that direction": 0.45}, "electron_density_of_states_mass_mₑ": 1.2, "effective_density_of_conduction_states_at_300_K_per_cm3": 3.5e+19, "conduction_bottom_at": "zone-boundary point k = (0, 1, 0)", "distance_to_the_next_conduction_band_eV": 0.25, "hole_mass_mₑ": 0.62, "hole_masses_by_direction_mₑ": {"along a": 0.44, "along b": 0.45, "normal to the ab plane": 2.8}, "hole_density_of_states_mass_mₑ": 1.2, "effective_density_of_valence_states_at_300_K_per_cm3": 3.3e+19, "valence_top_at": "Γ", "distance_to_the_next_valence_band_eV": 0.0}, "ground_state": {"method": "r²SCAN+rVV10", "program": "our DFT code", "energy_above_hull_meV_per_atom": 5, "magnetic_order_without_4f_moments": "none"}, "notes_on_the_results": {"notes": ["Two bands meet at the valence top, to within 5 meV.", "The remaining notes are on the crystal's structure and ground state.", "The ground state's band edges weren't searched for again with spin–orbit coupling, so its gap with that may be too wide."]}, "run_times": {"this_property": ["Our DFT code, r²SCAN+rVV10 single point with band energies, 6 runs (12 atoms, 3×3×3 k-mesh): from 8 s (bands at 38 k-points) to 56 s (bands at 320 k-points) on 16 vCPUs, summing to 3.8 min.", "BoltzTraP2, band interpolation and Boltzmann transport (12 atoms, 6 bands, 780 irreducible k-points): 19 s on 4 vCPUs (AMD EPYC).", "Together these used 61 vCPU-minutes."]}}